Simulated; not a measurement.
{"formula": "WFePt2", "space_group": "P4/mmm", "property": "magnetic moments under pressure", "method": {"name": "r²SCAN, from cells of slightly less and more volume with the shape and atoms relaxed, at 0 K", "program": "dft", "known_error": "In our tests of r²SCAN on three strongly magnetic metals, the net moment's fall with pressure was within 12% of the measured one in two of them, but three times too small in YFe₂, and in 29 crystals whose d ln m/d ln V was 1 or more, another meta-GGA found no magnetic order in half, and typically differed by a factor of two in the rest."}, "notes": ["The values leave out spin–orbit coupling.", "The remaining notes are on the crystal's structure and ground state.", "r²SCAN puts the magnetic metals Cr, Fe and Co too low in energy beside many of their compounds, so one that has been made can seem unstable, most of all where that element is among its competing phases.", "r²SCAN can give a metal moments that are too large, or that the real one lacks, and can choose the wrong order."], "values": {"log_moment_slope_with_log_volume": 0.37, "hydrostatic_bulk_modulus_GPa": 252}, "structure": {"cell": {"a": 2.731, "c": 7.837}, "sites": [["W", "1a", 0, 0, 0], ["Fe", "1b", 0, 0, 0.5], ["Pt", "2h", 0.5, 0.5, 0.2544]], "relaxed_in": "r²SCAN", "starting_structure": "a calculated one from the Alexandria database"}, "ground_state": {"method": "r²SCAN", "program": "dft", "energy_above_hull_meV_per_atom": 21, "magnetic_order": "antiferromagnetic"}, "notes_on_the_results": {"notes": ["With 2% less and more volume (steps of 0.02 in ln V), and the shape and atoms relaxed, in the same magnetic order, the pressure changes by +5.31 and −4.78 GPa, which is a bulk modulus of 252 GPa. Each 1% of volume changes a by 0.32% and c by 0.37%.", "The integral of the spin density's size, which is 1.00 μB per atom, changes by −0.78% when squeezed and by +0.71% when stretched, so d ln m/d ln V is 0.37."]}, "run_times": {"this_property": ["r²SCAN relaxation in a fixed cell, 5 runs (8 atoms, 784 k-points, spin-polarised): from 10 s (1 step) to 22 s (3 steps) on 16 vCPUs (AMD EPYC), summing to 82 s."]}}